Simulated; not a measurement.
{"formula": "Bi12GeO20", "space_group": "I23", "property": "point defect", "of": {"defect": "interstitial Ge"}, "method": {"name": "HSE06 supercell at one k-point, with the atoms held where r²SCAN left them after a search in PBEsol, and corrected for its size", "program": "VASP 6.6.1, with our DFT code for the band gap and the permittivities, and pydefect 0.10.1 for the correction", "known_error": "This sort of defect wasn't checked systematically, but donors' levels deeper than 0.1 eV were 0.3 eV from measured ones on average, and anion vacancies' 0.5 eV."}, "notes": ["Only its likeliest places were calculated, so a lower one may have been missed. Only the nearest neighbours are listed, so longer bonds may be left out.", "In such a compound of Bi, HSE06's gap may be too wide as well as too narrow, and the levels' depths err with it.", "The remaining notes are on the crystal's structure and ground state.", "With spin–orbit coupling a gap in r²SCAN is usually too narrow, so it needn't be nearer the real one than the gap without."], "caution": "Some of these results are doubtful; see the notes after them.", "values": {"host_band_gap_eV": 3.62, "stable_charges": [4, 2, 0, -2], "further_charges_may_be_stable": true, "transition_levels": [{"charges": "+4/+2", "above_valence_band_eV": 1.47, "below_conduction_band_eV": 2.15}, {"charges": "+2/0", "above_valence_band_eV": 3.29, "below_conduction_band_eV": 0.33}, {"charges": "0/-2", "above_valence_band_eV": 3.5, "below_conduction_band_eV": 0.12}]}, "structure": {"cell": {"a": 10.191}, "sites": [["Bi", "24f", 0.0165, 0.1762, 0.6813], ["Ge", "2a", 0, 0, 0], ["O", "8c", 0.1004, 0.1004, 0.1004], ["O", "8c", 0.3049, 0.3049, 0.3049], ["O", "24f", 0.0127, 0.3663, 0.2514]], "relaxed_in": "r²SCAN", "starting_structure": "a measured one from the Crystallography Open Database"}, "ground_state": {"method": "r²SCAN", "program": "our DFT code", "energy_above_hull_meV_per_atom": 0, "magnetic_order": "none"}, "notes_on_the_results": {"notes": ["Charges from +4 to −2 were calculated, in a supercell of 66 atoms whose images lie 10.2 Å apart. There, at one mean-value k-point, away from Γ, VASP relaxed 22 defect structures with PBEsol, and then, with r²SCAN, the best at each charge that the defect held. A relaxation stops, often at its first step in the second functional, once it is predicted to gain under 4 meV more in the first or 8 meV in the second, and that gain is counted. One that runs out of steps may have up to 50 meV left. The size correction (after Kumagai and Oba) uses a static permittivity of 37.", "VASP then ran HSE06 on seven of the defect's structures and on the perfect cell, with the atoms held. Those are the states that were stable in r²SCAN or might become so, and the hybrid hasn't tested any other charge. The valence-band top is the perfect cell's highest level, moved by r²SCAN's step from its k-point to the true top, and the gap of 3.6 eV is HSE06's by our DFT code. These values leave out spin–orbit coupling, which narrows the ground state's gap by 0.32 eV.", "As the Fermi level rises through the gap, the defect's charge goes from +4 to +2, then 0, then −2. (+4/+2) lies 1.47 eV above the valence-band top and 2.15 eV below the conduction-band bottom. It takes more than one electron at once (negative U), and there the charge +3 lies 0.44 eV higher. (+2/0) lies 3.29 eV above the valence-band top and 0.33 eV below the conduction-band bottom. It takes more than one electron at once (negative U), and there the charge +1 lies 0.10 eV higher. (0/−2) lies 3.50 eV above the valence-band top and 0.12 eV below the conduction-band bottom. It takes more than one electron at once, but there the charge −1 lies 0.09 eV higher, so near that a negative U isn't shown.", "Counting from the valence-band top, the study from r²SCAN's energies, in the same gap, has (+4/+2) at 1.37 eV; (+2/0) at 3.21 eV.", "At a charge of +2, it has 3 O at 1.89 Å. At a charge of 0, it has 2 O at 1.92 Å, and one O atom has moved 0.9 Å away from it. At a charge of +4, it has 4 O at 1.77 Å, and 2 O atoms have moved 0.9 Å towards it. At a charge of −2, it has 2 O at 1.95 Å, and 2 O atoms have moved 0.7 Å away from it.", "That near the conduction-band bottom, and at so high a charge, (0/−2) may not lie in the gap at all, given the error of the correction for the cell's size.", "The remaining notes are on the crystal's structure and ground state.", "The ground state's band edges weren't searched for again with spin–orbit coupling, so its gap with that may be too wide.", "Without spin–orbit coupling, a wide gap in r²SCAN of an oxide of Bi is typically within about 10% of the measured edge of absorption."]}, "run_times": {"this_property": ["Our DFT code, r²SCAN single point (33 atoms, 5×5×5 k-mesh): 55 s on 4 vCPUs (Intel Xeon 6975P-C).", "Our DFT code, HSE06 single point with band energies (33 atoms, 3×3×3 k-mesh, bands at 2 k-points): 2.7 min on 16 vCPUs (Intel Xeon).", "Our DFT code, r²SCAN single point with band energies (33 atoms, 32 k-points, bands at 4 k-points): 27 s on 4 vCPUs (AMD EPYC).", "Our DFT code, r²SCAN DFPT Γ-point phonons, permittivity and Born charges with their ground state (33 atoms, 3×3×3 k-mesh, further k-points of its own for the field's response): 2.0 min on 16 vCPUs (AMD EPYC).", "pydefect, finite-size charge corrections, 30 runs: 2 to 3 s each on 4 vCPUs (AMD EPYC), summing to 79 s.", "Its runs, timed or not, include those on the perfect crystal, and the semilocal search for the defect's structures."]}}